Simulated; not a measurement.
{"formula": "Fr2TlBiI6", "space_group": "Fm-3m", "property": "refractive index and optical absorption", "method": {"name": "r²SCAN+rVV10 by independent particles, moved to HSE06's gap, without excitons, local fields, phonons or spin–orbit coupling", "program": "dft", "known_error": "In our test on PbTe, whose gap spin–orbit coupling nearly closes, this method falsely made it a solar cell of 28% efficiency."}, "notes": ["The onsets share the error of HSE06's gap. In our tests on ten halides of Tl or Pb, HSE06 without spin–orbit coupling missed the measured gap by 0.3 eV on average, either way.", "In our tests on five halides of Tl or Pb, HSE06's gap with the coupling was 0.4 to 1.0 eV narrower than the measured one.", "The remaining notes are on the crystal's structure and ground state.", "Nearly all the compounds of Fr from which the hull is built are copies of like elements' compounds, so a missing competing phase is likelier than usual.", "The ground state's two gaps alone don't show whether spin–orbit coupling has inverted the bands.", "Without spin–orbit coupling, the gap in r²SCAN+rVV10 of a compound of Pb, Bi or Po can be far wider than the real one, as it is in PbTe and Bi₂Te₃.", "With spin–orbit coupling a gap in r²SCAN+rVV10 is usually too narrow, unless the bands are inverted, so it needn't be nearer the real one than the gap without."], "caution": "Some of these results are doubtful; see the notes after them.", "values": {"refractive_index_at_long_wavelengths": 2.45, "electronic_permittivity": 6.01, "refractive_index_at_589_nm": 3.04, "abbe_number": null, "onset_of_direct_absorption_at_1_per_μm_eV": 1.53, "onset_above_band_gap_eV": 0.03, "onset_of_direct_absorption_at_10_per_μm_eV": 2.23, "direct_absorption_at_589_nm_per_μm": 7.3, "efficiency_of_an_ideal_solar_cell_0.5_μm_thick_by_direct_absorption_percent": 30.2}, "structure": {"cell": {"a": 12.564}, "sites": [["Fr", "8c", 0.25, 0.25, 0.25], ["Tl", "4a", 0, 0, 0], ["Bi", "4b", 0.5, 0.5, 0.5], ["I", "24e", 0.2572, 0, 0]], "relaxed_in": "r²SCAN+rVV10", "starting_structure": "a guess, made by putting other elements into another crystal's structure, with its cell estimated from like compounds, by learned potentials and a fit to DFT's volumes"}, "ground_state": {"method": "r²SCAN+rVV10", "program": "dft", "energy_above_hull_meV_per_atom": 38, "magnetic_order": "none"}, "notes_on_the_results": {"notes": ["Spin–orbit coupling takes much of HSE06's gap, so this spectrum, which lacks it, may be far from the real one.", "Every transition is moved up by 0.17 eV, which makes the least direct gap 1.49 eV, as in HSE06. That is also its band gap.", "The transition across r²SCAN+rVV10's least direct gap, at Γ, is allowed: its Kane energy 2|p|²/m is 11.10 eV, as a mean over polarisations. That is summed over the 3 transitions within about 0.03 eV of the lowest.", "Up to 8 eV, the mean ε₂, smoothed by 0.1 eV, has peaks of 8.3 at 2.9 eV, 6.6 at 3.5 eV and 5.7 at 6.9 eV.", "Light of 589 nm lies above the direct gap, so the index there is the real part of a complex one, which we haven't tested and which can change fast with the wavelength. The index rises by 0.0642 from 656 to 486 nm, for an Abbe number of 31.9, which doesn't count, since the crystal absorbs at or near those wavelengths.", "Sunlight (AM1.5G) offers 29.2 mA/cm² above the band gap of 1.49 eV, of which a film 500 nm thick on a mirror, with no reflection at its front, absorbs 27.4. With only the radiative loss of a perfect absorber with that gap, a film's efficiency would be 30.2%.", "Spin–orbit coupling, which is left out, narrows the least direct gap by 1.33 eV, and may move the onsets by as much. The absorption at 589 nm could then be much stronger. A solar cell's efficiency could be far from this one.", "Spin–orbit coupling may invert these bands, which would make this spectrum's edge false."]}, "run_times": {"this_property": ["HSE06 single point with band energies (10 atoms, 3×3×3 k-mesh, bands at 1 k-point): 18 s on 32 vCPUs (Intel Xeon).", "r²SCAN+rVV10 single point with independent-particle optics, 2 runs (10 atoms, 4×4×4 k-mesh): 52 s (1 k-point for the optics, 20 empty bands) and 5.5 min (81 empty bands, k·p interpolation between the k-points) on 4 vCPUs (Intel Xeon).", "Together these used 35 vCPU-minutes."]}}